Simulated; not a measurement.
{"property": "binding of a point defect to a dislocation", "host": "InP", "host_structure": "zinc-blende", "dislocation": "Lomer edge dislocation", "burgers_vector": "1/2⟨110⟩, 4.18 Å long", "line": "⟨110⟩", "glide_plane": "{001}", "core": "P core", "form": "5/7 ring (rings as seen along the line)", "defect": "interstitial O", "series": ["Interstitials at the Lomer edge dislocation (P core) in InP, by defect", "Interstitial O at the dislocations of InP, by dislocation"], "definition": "The defect's energy in the perfect crystal less that at its best place found at the core, each over the same cell without it, so that a positive value means attraction. The defect is defined by the atoms added and removed, and may take any shape. The main value has the Fermi level at the middle of each method's own gap, and on each side the charge that HSE06 makes stable there, among those found. The cores' own bands keep their filling.", "cell": "A periodic cell of 560 atoms, 16.7 Å long along the line, has two straight dislocations of opposite sign. Each lies 21 Å from the nearest other, and the cell was strained to cancel its mean stress, except along the line. The two cores are chemically unlike, and can carry opposite charges, which shifts each one's electrostatic potential. One dislocation takes the defect.", "method": "Plane-wave PAW DFT in our DFT code, at 0 K, with no vibrations or spin–orbit coupling. Every run has a cutoff of 330 eV (the middle of its fade, and below the program's default for many elements) and Gaussian smearing of 0.01 eV. r²SCAN relaxed the structures, at its own lattice. The values in HSE06 and a dielectric-dependent r²SCAN hybrid (10.3% exact exchange, which is 1/ε∞ in r²SCAN) are single points on those. Each supercell's energy follows our DFT code's search for lower electronic states, magnetic ones included. The reference is a perfect supercell of 576 atoms with the same length along the line. Forces are under 0.02 eV/Å, at the k-point (¼, ¼, ¼). Charged cells have Kumagai and Oba's correction, with r²SCAN's static permittivity (a mean of 12.7), and the two cells are aligned by the potential at the atoms farthest from the cores. A charge counts only where our own test finds its carriers bound to the defect, and not spread through the cell or along a core. A carrier that only a hybrid's own relaxation would trap is missed.", "search": "At the core the learned potential PET-MAD made 96 relaxations, from unlike hollows and other places and from random leaps. At each charge of the main search another learned potential relaxed 76 starts. In 72 more in all, the interstitial had changed places with a near atom. DFT relaxed 9 structures: the lowest of those, and at other charges its own lowest and some with a bond opened. The perfect crystal was searched likewise, with 5 in DFT.", "known_errors": "This kind of calculation missed its small check against measurements. In Si, r²SCAN binds neutral O 44% and neutral B 90% more strongly than measured, and neutral Au 53% more weakly, though measurements average over sites. A weaker check of sites, mostly against images of nitride alloys, passed with 9 of 10: in eight cases in GaN, AlN and diamond (four from one experiment) r²SCAN puts the solute on the observed side of the core, as its size alone would, and in GaN it picks the dislocation that gathers more Al, but not the one that gathers more Mg. Binding energies in other hosts, and the charge levels, are unchecked. In 15 repeats, a cell with 1.8 times the atoms changed r²SCAN's binding by 0.025 eV (3%) on average, and by up to 0.08 eV (20%) for a charged dopant in GaAs. In 5, a longer line changed it by 0.016 eV (1%) on average. In 29 random cases, two searches from different seeds, one twice as wide and neither with exchanges of atoms, gave main values within 0.05 eV in 25. For a vacancy and an interstitial in SiC they differed by 0.6 and 0.7 eV (19 and 66%). In 6 cases the energy at some charge differed by over 0.1 eV, so the other charges and the levels are less sure. On 67 bindings in 14 semiconductors, r²SCAN in VASP differed by 0.024 eV (2%) on average, and at most by 0.18 eV (43%), for Cu in InP. That leaves out five in which VASP ended in another spin state, and those in which it gave no value. In 58 tests of r²SCAN, PBEsol and RPBE on small cells, these settings gave forces within 0.5% of those at 600 eV with the default cores.", "doubts": ["Some of these results are doubtful; see the notes after them."], "charge": {"at_the_core": 0, "in_the_perfect_crystal": 0}, "binding_energy_eV": {"r²SCAN": 0.97, "HSE06": 0.99, "dielectric-dependent r²SCAN hybrid": 1.0}, "by_charge": {"+2": {"r²SCAN at the core": "changes the other dislocation's bonds, probably by passing carriers to it", "r²SCAN in the perfect crystal": "not calculated"}, "0": {"r²SCAN at the core": "1 P + 1 In at 1.59–2.12 Å, 0.0 μB", "r²SCAN in the perfect crystal": "1 P + 1 In at 1.58–2.05 Å, 0.0 μB", "binding_eV": {"r²SCAN": 0.97, "HSE06": 0.99}}, "−2": {"r²SCAN at the core": "4 In at 2.16–2.34 Å, 0.0 μB, but not stable while the clean core is neutral, so the core itself may hold these carriers", "r²SCAN in the perfect crystal": "leaves electrons in a band"}}, "charge_levels": {"about": "Transitions between the charges that count, in eV above the perfect crystal's valence edge, so with no shallow, hydrogen-like ones. HSE06 has only the charges that r²SCAN makes stable, or nearly so, in or near its gap, at the core or in the crystal. The core's are given only within the window in which the clean core stays neutral, as judged by the clean array's bands and by opening a bond to trap two carriers.", "r²SCAN": {"crystal's_gap": 1.03, "in_the_perfect_crystal": "none found", "window": [0.61], "at_the_core": "none found", "binding_eV_with_the_Fermi_level_at_the_window's_ends": [0.97, 0.97]}, "HSE06": {"crystal's_gap": 1.36, "in_the_perfect_crystal": "none found", "window": [0.44, 0.91], "at_the_core": "none found", "binding_eV_with_the_Fermi_level_at_the_window's_ends": [0.99, 0.99]}}, "by_place": {"about": "r²SCAN's binding at each unlike place that it relaxed, with the charge 0 there and in the perfect crystal. It leaves out 1 where the defect didn't hold that charge or the other dislocation changed, which may be lower. ", "columns": ["x from the core's middle (Å)", "y", "the clean site's volume (% over the crystal's)", "nearest atoms", "binding (eV)"], "rows": [[3.9, -0.5, 1.4, "1 P + 1 In at 1.59–2.12 Å", 0.97], [1.1, -3.4, 8.9, "1 P + 1 In at 1.58–2.10 Å", 0.94], [-8.0, -0.5, 1.3, "1 P + 1 In at 1.59–2.11 Å", 0.91], [1.1, -1.2, 2.6, "1 P + 1 In at 1.56–2.11 Å", 0.64]]}, "structures_in_r²SCAN": {"about": "Of the main states. Atoms are given in Å from the guest, with z along the line, and at the core y normal to {001}. The crystal's nearest neighbours are 2.56 Å apart. An interstitial's clean site is the six nearest atoms of the clean cell. A Löwdin charge depends on its basis, and suits only a comparison of the two places.", "clean_core": {"period_ang": 4.18, "in_8.35_ang_of_line": {"rings_of_3_4_5_or_7_atoms": {"5": 4, "7": 4}, "atoms_without_their_four_usual_neighbours": {"P bonded to 3 In and 1 P": 4}}, "shortest_and_longest_bonds_ang": {"In–P": [2.47, 2.72], "P–P": [2.23, 2.23]}, "least_and_greatest_bond_angle_deg": [92, 129]}, "at_the_core": {"ang_from_the_core's_middle": 3.9, "side": "away from the extra half-plane (stretched)", "clean_site's_Voronoi_volume_percent_over_the_crystal's": 1.4, "nearest_atoms": "1 P + 1 In at 1.59–2.12 Å", "host_atoms_that_moved_over_0.3_bonds": 0, "Lowdin_charge_e": -0.77, "moment_added_to_the_cell_muB": 0.0, "atoms": ["O 0.00 0.00 0.00", "P 1.51 0.48 0.00", "In -1.57 -1.42 0.00", "P -2.90 0.77 0.00", "In 1.87 1.82 2.15", "In 1.87 1.82 -2.15", "In 3.24 -1.34 0.00", "In -2.09 2.14 -2.05", "In -2.09 2.14 2.05", "P -1.62 -2.75 -2.16", "P -1.62 -2.75 2.16", "P 0.01 3.49 -2.08", "P 0.01 3.49 2.08", "P 1.13 0.30 4.15", "P 1.13 0.30 -4.15", "P 2.76 -2.77 2.09", "P 2.76 -2.77 -2.09", "In -1.15 -1.18 -4.18", "In -1.15 -1.18 4.18"]}, "in_the_perfect_crystal": {"nearest_atoms": "1 P + 1 In at 1.58–2.05 Å", "host_atoms_that_moved_over_0.3_bonds": 0, "Lowdin_charge_e": -0.77, "moment_added_to_the_cell_muB": 0.0, "relaxation_volume_from_the_cell's_pressure_ang3": 13.8, "atoms": ["O 0.00 0.00 0.00", "P 0.23 1.51 0.42", "In 0.28 -1.97 0.51", "In -0.98 2.24 -1.67", "P 1.54 -2.42 -1.63", "P -2.21 -2.42 0.53", "In 2.72 2.07 0.51", "In -0.94 2.06 2.62", "P 0.27 1.16 -3.64", "P -3.31 1.16 -1.57", "P 1.52 -2.33 2.67", "In 0.27 -1.40 -3.61", "In -3.29 -1.40 -1.56", "P 3.88 1.13 -1.57", "P -3.32 1.13 2.60", "In 3.90 -1.44 -1.56", "In -3.33 -1.44 2.61"]}}, "notes_on_the_results": {"doubts": ["So whatever happens over about 5 Å from a core may owe more to the cell than to a lone dislocation."]}, "run_times": ["r²SCAN relaxation of the host alone in the dipole's cell, with a search for lower electronic states, in our DFT code (560 atoms): 52 s on one H200.", "a search of a defect's sites and shapes, with the learned potential PET-MAD, 2 runs (560 to 576 atoms): 333 to 663 s each on 16 vCPUs (AMD EPYC, AMD EPYC 9755).", "r²SCAN relaxation of the defect in the dipole's cell, with a search for lower electronic states, in our DFT code, 9 runs (561 atoms): 50 to 103 s each on one H100.", "relaxations with a learned potential, and not DFT, 9 runs (561 to 577 atoms): 9 to 19 s each on one shared H100.", "r²SCAN relaxation of the host after the guest has left, in the dipole's cell, with a search for lower electronic states, in our DFT code (560 atoms): 60 s on one H100.", "HSE06 single point of the defect in the dipole's cell, with a search for lower electronic states, in our DFT code, 2 runs (561 atoms): 118 to 124 s each on one H100.", "HSE06 single point of the host alone in the dipole's cell, with a search for lower electronic states, in our DFT code (560 atoms): 99 s on one H200.", "r²SCAN relaxation of carriers that the clean core traps, in the dipole's cell, with a search for lower electronic states, in our DFT code, 2 runs (560 atoms): 76 to 107 s each on one H200.", "dielectric-dependent r²SCAN hybrid single point of the defect in the dipole's cell, with a search for lower electronic states, in our DFT code (561 atoms): 151 s on one H100.", "dielectric-dependent r²SCAN hybrid single point of the host alone in the dipole's cell, with a search for lower electronic states, in our DFT code (560 atoms): 132 s on one H200.", "r²SCAN relaxation of the host alone in the perfect supercell, with a search for lower electronic states, in our DFT code (576 atoms): 46 s on one H100.", "r²SCAN relaxation of the defect in the perfect supercell, with a search for lower electronic states, in our DFT code, 5 runs (577 atoms): 53 to 61 s each on one H100.", "HSE06 single point of the defect in the perfect supercell, with a search for lower electronic states, in our DFT code (577 atoms): 139 s on one H100.", "HSE06 single point of the host alone in the perfect supercell, with a search for lower electronic states, in our DFT code (576 atoms): 111 s on one H200.", "dielectric-dependent r²SCAN hybrid single point of the defect in the perfect supercell, with a search for lower electronic states, in our DFT code (577 atoms): 171 s on one H100.", "dielectric-dependent r²SCAN hybrid single point of the host alone in the perfect supercell, with a search for lower electronic states, in our DFT code (576 atoms): 148 s on one H200."]}